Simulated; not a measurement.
{"formula": "V6O13", "space_group": "C2/m", "property": "relaxed structure and ground state", "method": {"name": "revPBE+D3", "program": "dft", "in_general": "The crystal is relaxed with density functional theory in a plane-wave PAW code, using revPBE+D3, with spin. That is revPBE, a GGA functional, with the D3(BJ) correction for dispersion forces. DFT starts from a learned potential's guess (PET-MAD or PET-OMat) where that lies near the starting structure, and from the starting structure too where the guess goes far. A few collinear magnetic orders are tried wherever a moment survives, and the relaxation keeps the starting symmetry unless such an order lowers it. All this is at 0 K, for perfectly ordered crystals, without zero-point energy, spin–orbit coupling or a Hubbard U.", "caveats": ["The ground state's runs didn't search the filling of the open d or f shell, so a state of lower energy, perhaps with a gap, may have been missed."]}, "caution": "Some of these results are doubtful; see the notes after them.", "values": {"volume_Å3_per_atom": 11.47, "density_g_per_cm3": 3.91, "formation_energy_eV_per_atom": -2.159, "band_gap_eV": 0.0, "magnetic_order": "ferromagnetic", "net_spin_moment_μB_per_formula_unit": 4.0, "largest_atomic_spin_moment_μB": 0.73}, "structure": {"cell": {"a": 11.879, "b": 3.67, "c": 10.178, "beta": 100.74}, "sites": [["V", "4i", 0.0883, 0, 0.6379], ["V", "4i", 0.1468, 0, -0.0029], ["V", "4i", 0.2092, 0, 0.3612], ["O", "2a", 0, 0, 0], ["O", "4i", 0.0641, 0, 0.4073], ["O", "4i", 0.1133, 0, 0.8042], ["O", "4i", 0.176, 0, 0.1972], ["O", "4i", 0.2543, 0, 0.5962], ["O", "4i", 0.321, 0, 0.9991], ["O", "4i", 0.3798, 0, 0.3859]], "relaxed_in": "revPBE+D3", "starting_structure": "a measured one from the Crystallography Open Database", "before_relaxation": {"space_group": "C2/m", "cell": {"a": 11.922, "b": 3.68, "c": 10.138, "beta": 100.87}, "sites": [["V", "4i", 0.0874, 0, 0.6369], ["V", "4i", 0.1482, 0, 0.0004], ["V", "4i", 0.2132, 0, 0.3651], ["O", "2a", 0, 0, 0], ["O", "4i", 0.0626, 0, 0.4086], ["O", "4i", 0.114, 0, 0.8031], ["O", "4i", 0.1782, 0, 0.2006], ["O", "4i", 0.251, 0, 0.5923], ["O", "4i", 0.3212, 0, 0.9948], ["O", "4i", 0.3819, 0, 0.3878]]}}, "measured": ["Measured at an unlisted temperature: a = 11.922 Å, b = 3.680 Å, c = 10.138 Å and β = 100.87° (Dernier, Materials Research Bulletin 9, 955, 1974; COD 1542187). The relaxed volume is 0.2% smaller. In the measured cell, the relaxed fractional coordinates put every atom within 0.06 Å of its measured place."], "notes_on_the_results": {"notes": ["Relaxed V₆O₁₃: space group C2/m, 19 atoms in the primitive cell, 11.47 Å³ per atom, 3.91 g/cm³", "Neighbours: V1 has 6 O at 1.66 to 2.31 Å [VO₆ octahedron, uneven bonds, angles 75 to 104°]. V2 has 6 O at 1.75 to 2.07 Å [VO₆ octahedron, uneven bonds, angles 78 to 102°]. V3 has 6 O (1 at 1.64, 4 at 1.87 to 1.99 and 1 at 2.35 Å) [VO₆ octahedron, uneven bonds, angles 77 to 103°]. O1 has 2 V at 1.75 Å (180° apart). O2 has 3 V (1 at 1.78, 1 at 1.87 and 1 at 2.31 Å, the nearest two 151° apart). O3 and O4 have 2 V (1 at 1.64 to 1.66 and 1 at 1.93 to 2.00 Å) (176 to 178° apart). O5 has 4 V (2 at 1.92, 1 at 2.09 and 1 at 2.35 Å). O6 and O7 have 3 V at 1.87 to 2.07 Å. The shortest V–V distance is 3.02 Å.", "Formation energy: −2.159 eV per atom, from bcc V (space group Im-3m) and O₂ molecules.", "Magnetism: undecided, since the lowest states are too close to rank with confidence. One has opposed spins and no net moment, and the results here are for another, which is ferromagnetic, with a net moment of 4.00 μB per formula unit (μ₀M = 0.214 T). The pairs that O bridges at over 140° are V–O–V at 3.50 to 3.67 Å (146 to 180°). The moments within atomic spheres, whose radii are about 0.4 of each atom's shortest bond and so grow with it, are V1 0.38, V2 0.73, V3 0.45, O1 −0.12, O2 −0.06, O3 −0.06, O4 −0.06, O6 −0.06 μB.", "This is the lowest state found from 44 collinear starts. On the structure relaxed from parallel spins, rougher runs with fewer k-points give the states these energies in meV per V, by the share of pairs that are opposed: parallel, 0; none of V1–V3 at 3.02 Å, all of V1–V1 at 3.18 Å, none of V1–V2 at 3.59 Å and none of V2–V3 at 3.64 Å, +0.9; all of V1–V3 at 3.02 Å, none of V1–V1 at 3.18 Å, none of V1–V2 at 3.59 Å and none of V2–V3 at 3.64 Å, +3.3. With the full k-points, and relaxed only where that promised a gain, the best other state lies 0.9 meV per V higher. The list leaves out further states, from +3.9 up.", "Band gap (revPBE+D3): none, so it is a metal. The density of states at the Fermi level, averaged over about 0.1 eV, is 0.34 per eV per atom. Its spin polarisation is 94%, in favour of the majority spin. It is on the verge of being a half-metal, and isn't counted as one: the minority spin has a gap of 2.07 eV, with the Fermi level within 0.05 eV of its upper edge."]}, "run_times": {"this_calculation": ["revPBE+D3 single point, 7 runs (19 atoms): from 9 s (96 k-points, light settings) to 26 s (96 k-points, spin-polarised, light settings) on 4 vCPUs (AMD EPYC), summing to 1.9 min.", "revPBE+D3 single point, 27 runs (spin-polarised): from 5 s (38 atoms, 48 k-points, light settings) to 2.8 min (76 atoms, 160 k-points) on 16 vCPUs, summing to 9.4 min.", "revPBE+D3 relaxation, 2 runs (19 atoms, spin-polarised): 18 s (180 k-points, 7 steps) and 34 s (200 k-points, 6 steps) on 16 vCPUs (AMD EPYC).", "revPBE+D3 single point, 11 runs (19 atoms, 96 k-points, spin-polarised, light settings): 26 to 98 s each on 4 vCPUs (AMD EPYC), summing to 12 min.", "revPBE+D3 single point, 8 runs (spin-polarised, light settings): from 17 s (38 atoms, 48 k-points) to 1.9 min (19 atoms, 96 k-points) on 16 vCPUs, summing to 7.1 min.", "revPBE+D3 relaxation (76 atoms, 54 k-points, spin-polarised, 15 steps): 52 min on 16 vCPUs (AMD EPYC).", "revPBE+D3 single point with band energies, 2 runs (19 atoms, 640 k-points, spin-polarised): 35 s (bands at 50 k-points) and 65 s (bands at 283 k-points) on 16 vCPUs.", "s-dftd3, D3 dispersion energies at several volumes (19 atoms): 1 s on 4 vCPUs (AMD EPYC).", "Together these used 20 vCPU-hours."]}}